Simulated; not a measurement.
{"formula": "Si", "crystal": "Si", "space_group": "Fd-3m", "property": "how much a point defect lowers the lattice thermal conductivity", "of": {"defect": "Sc on Si's site", "site": "8a (0.125, 0.125, 0.125)", "charge": 1, "unpaired_electrons": 0, "masses_amu": {"Sc": 45.0, "Si": 28.1}, "1e20_per_cm3_as_percent_of_the_atoms": 0.2}, "method": {"programs": "VASP 6.6.1, with our own scripts for the relaxations and force constants", "steps": ["The defect's spin and starting structure were taken from a separate search of ours in VASP, among several structures.", "The aim was to relax it in r²SCAN in supercells of 64 and 216 sites, and in HSE06 and PBEsol in 64, in a uniform background charge, and to take its force constants from moving the nearby atoms by ±0.02 Å, for its scattering of phonons. The runs have a cutoff of 420 eV and one k-point, away from Γ, but for r²SCAN's relaxation in the small supercell, which has 4 symmetric ones."], "sites_in_the_supercells": {"small": 64, "large": 216}}, "no_result": "Relaxed in r²SCAN, in the small supercell with 4 symmetric k-points, its highest filled level lies only 0.06 eV below the lowest empty one of that spin. Its vibrations would then mix those levels, which force constants don't describe.", "structure": {"host": {"cell_in_Å": {"r²SCAN": {"a": 5.44}, "HSE06": {"a": 5.432}, "PBEsol": {"a": 5.436}}, "sites_in_r²SCAN": [["Si", "8a", 0.125, 0.125, 0.125]], "origin_choice": 2, "starting_structure": "a measured one from the Crystallography Open Database"}}, "notes": ["VASP prints its BRMIX warning once in a charged cell's first, rough run, since that starts from neutral atoms' density. That one is harmless."], "run_times": ["r²SCAN relaxation in VASP (64 atoms): 268 s on 32 vCPUs (Intel Xeon)."]}